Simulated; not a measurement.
{"formula": "InSbSe3", "space_group": "Pnma", "property": "relaxed structure and formation energy", "method": {"name": "r²SCAN+rVV10", "program": "dft", "known_error": "On crystals of molecules or chains in our tests, it missed measured formation enthalpies by 0.07 eV per atom and volumes by 3% on average. Its competing phases and elements may have used any of our builds. Put on one zero, their energies agreed within 0.13 meV per atom in nine of ten, but about one magnetic run in fifty ended in another state."}, "notes": ["A learned potential took the relaxation's first steps, and DFT finished it. No distortion of lower symmetry was looked for, except any that an order of spins or orbitals brings, so the crystal may be unstable against one.", "The values with spin–orbit coupling rest on a further run, with no atom moved. All the others leave it out.", "The hull is built from a list of measured and predicted phases of these elements, in the same method. Most of those were relaxed by a learned potential and then loosely by DFT, which in a few left the potential's cell as it was.", "A label such as Se1 counts that element's sites, in the structure's order.", "The formation energy is relative to fcc In, rhombohedral Sb and trigonal Se.", "Our list of phases has no other structure of this formula, so none was compared.", "The relaxed crystal is itself among the listed phases, one from the Materials Project.", "The gap in r²SCAN+rVV10 is typically 20 to 30% too narrow, by our tests."], "values": {"formation_energy_eV_per_atom": -0.492, "energy_above_hull_meV_per_atom": 0, "cohesive_energy_eV_per_atom": 3.2, "band_gap_eV": 1.27, "gap_is_direct": false, "least_direct_gap_eV": 1.44, "density_g_per_cm3": 5.8, "volume_Å3_per_atom": 27.1, "magnetic_order": "none", "formation_energy_with_spin_orbit_eV_per_atom": -0.487, "band_gap_with_spin_orbit_eV": 1.2, "least_direct_gap_with_spin_orbit_eV": 1.38, "dimensions_of_bonding": 1, "is_polar": false, "nearest_neighbours_Å": {"Sb–Se": 2.64, "In–Se": 2.68}, "neighbours": {"In": "6 Se at 2.68 to 2.89 Å [InSe₆ octahedron, angles 85 to 96°]", "Sb": "6 Se (3 at 2.64 to 2.71 and 3 at 3.19 to 3.32 Å)", "Se1": "3 In (1 at 2.68 and 2 at 2.69 Å) and 1 Sb at 3.32 Å", "Se2": "3 Sb (1 at 2.64 and 2 at 3.19 Å) and 2 In at 2.89 Å", "Se3": "2 Sb at 2.71 Å and 1 In at 2.72 Å"}, "shortest_distances_of_other_pairs_Å": {"In–In": 3.73, "In–Sb": 3.97}, "lowest_mixture_of_other_formulas": [{"formula": "Sb2Se3", "space_group": "Pnma", "share_of_atoms": 0.5, "formation_energy_eV_per_atom": -0.289, "structure_is_from": "the Materials Project"}, {"formula": "In2Se3", "space_group": "I4_1/amd", "share_of_atoms": 0.5, "formation_energy_eV_per_atom": -0.674, "structure_is_by_analogy": true}], "energy_above_that_mixture_meV_per_atom": -10}, "measured": ["Measured: band gap 0.92 eV (optical measurement).", "Measured on InSbSe3 (α, orthorhombic): density 6.16 g/cm³.", "Measured on InSbSe3 (α, orthorhombic): density 6.11 g/cm³ (calculated from lattice parameters)."], "structure": {"cell": {"a": 9.744, "b": 4, "c": 13.904}, "sites": [["In", "4c", 0.1481, 0.25, 0.0454], ["Sb", "4c", 0.0288, 0.25, 0.6429], ["Se", "4c", 0.0048, 0.25, 0.8811], ["Se", "4c", 0.161, 0.25, 0.4771], ["Se", "4c", 0.3065, 0.25, 0.2069]], "relaxed_in": "r²SCAN+rVV10", "before_relaxation": {"source": "a calculated one from the Materials Project", "space_group": "Pnma", "cell": {"a": 9.994, "b": 4.087, "c": 14.104}, "sites": [["In", "4c", 0.1476, 0.25, 0.0466], ["Sb", "4c", 0.028, 0.25, 0.6373], ["Se", "4c", 0.0028, 0.25, 0.8821], ["Se", "4c", 0.161, 0.25, 0.4743], ["Se", "4c", 0.3121, 0.25, 0.2033]]}}, "notes_on_the_results": {"notes": ["Through its 6 Se, In shares edges with 4 In and 3 Sb, and corners with 5 Sb. Through its 6 Se, Sb shares edges with 3 In and 4 Sb, and corners with 5 In.", "The strongest bonds, judged by their lengths, form chains, and the shortest contact between those is Sb–Se at 3.19 Å.", "No moments survive from a start with parallel spins.", "The band gap is indirect, from a point near k = (0.33, 0.12, 0) to a point near k = (0.22, 0, 0). At their nearest, the two edges' k-points lie 0.21 Å⁻¹ apart. The least direct gap lies at a point near k = (0.28, 0, 0.15). Here k is in the reciprocal axes of the conventional cell."]}, "run_times": {"relaxation_and_ground_state": ["The learned potential PET-MAD, first guess at the structure, which DFT may not use (20 atoms): 9 s on 4 vCPUs (Intel Xeon).", "r²SCAN+rVV10 single point, 2 runs (20 atoms): 25 s (12 k-points) and 61 s (20 k-points, spin-polarised) on 4 vCPUs (Intel Xeon).", "r²SCAN+rVV10 relaxation (20 atoms, 20 k-points, 10 steps): 39 s on 4 vCPUs (AMD EPYC 9R45).", "r²SCAN+rVV10 relaxation (20 atoms, 72 k-points, 2 steps): 3 s on one H100 GPU.", "r²SCAN+rVV10 single point with band energies, 3 runs (20 atoms, 20 k-points): from 26 s (bands at 17 k-points) to 33 s (bands at 43 k-points) on 4 vCPUs, summing to 89 s.", "r²SCAN+rVV10+SOC single point with band energies (20 atoms, 12 k-points, bands at 16 k-points): 4 s on one H100 GPU.", "Together these used 15 vCPU-minutes and 7 s of an H100."]}}